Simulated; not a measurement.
{"formula": "Ag3SeF2", "space_group": "Immm", "property": "surface energy and work function", "of": {"face": "(0 1 0)", "termination": "Ag3SeF2, with Ag3SeF2 at 2.62 Å beneath it as cut"}, "method": {"name": "r²SCAN on a slab", "program": "dft", "known_error": "In our r²SCAN tests, work functions were 0.2 eV too low on average and up to 0.7 (37 faces of 16 crystals), and five elements' mean surface energies within 21% of measurement; compounds' are untested."}, "notes": ["The surface stress is rough: in our test on one face of a metal, it went from 0.8 to 1.9 N/m with the mesh and the thickness.", "The cut breaks 10.4 Ag–F (2.62 Å) and 5.2 Ag–Se (2.62 Å) bonds per nm², for the two new faces together.", "The slab is bare and stoichiometric. A learned potential (PET-OMat) chose its cut and starting positions, from which r²SCAN relaxed it. A reconstruction may have been missed, and no other thickness was tried."], "caution": "Some of these results are doubtful; see the notes after them.", "structure": {"cell": {"a": 3.452, "b": 5.237, "c": 11.125}, "sites": [["Ag", "2a", 0, 0, 0], ["Ag", "4i", 0, 0, 0.3228], ["Se", "2d", 0.5, 0, 0.5], ["F", "4j", 0.5, 0, 0.1841]], "relaxed_in": "r²SCAN", "starting_structure": "a calculated one from the Alexandria database", "slab": {"atoms": 30, "thickness_A": 13.1, "surface_cell": {"a": 3.45, "b": 11.12, "gamma": 90.0}}}, "values": {"surface_energy_J_per_m2": 0.31, "work_function_eV": 5.32, "tensile_surface_stress_averaged_over_directions_N_per_m": -0.3, "outer_atoms_move_out_from_slab_middle_A": {"Ag": {"least": -0.42, "greatest": 0.01}, "Se": -0.02, "F": 0.21}}, "ground_state": {"method": "r²SCAN", "program": "dft", "energy_above_hull_meV_per_atom": 0, "magnetic_order": "none"}, "notes_on_the_results": {"notes": ["Relaxing forms new Ag–Se bonds of 2.81 Å in place of severed ones.", "It moves Ag atoms by up to 1.8 Å, so the values are of a face that has rearranged, and may no longer end as it was cut.", "The atoms of so soft a crystal can stay where the learned potential left them, with forces under the limit, so the outer atoms' moves are unsure."]}, "run_times": {"this_property": ["The learned potential PET-OMat, first guess at the structure, which DFT may not use (6 atoms): 9 s on 4 vCPUs (AMD EPYC).", "The learned potential PET-OMat, screening and relaxations of candidate slabs, 3 runs (at most 112 atoms): from 2.4 min (1 face) to 14 min (14 faces) on 16 vCPUs (AMD EPYC), summing to 19 min.", "r²SCAN relaxation in a fixed cell, 4 runs (cell with vacuum): from 30 s (18 atoms, 66 k-points, 6 steps) to 64 s (36 atoms, 36 k-points, 6 steps) on 16 vCPUs (AMD EPYC), summing to 3.2 min.", "r²SCAN single point, 8 runs: from 18 s (6 atoms, 2,016 k-points) to 2.1 min (36 atoms, 72 k-points, cell with vacuum) on 16 vCPUs, summing to 7.3 min.", "Together these used 7.9 vCPU-hours.", "These runs were for 4 cuts of its faces together."]}}